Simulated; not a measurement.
{"material": "amorphous C₆₁H₃₉ at 1.629 g/cm³", "family": "covalent amorphous films", "design": {"base": "C", "second": "H", "second_percent": 39, "third": null, "third_percent": 0, "fourth": null, "fourth_percent": 0, "packing": 64}, "nominal_atomic_percent": {"C": 61.0, "H": 39.0}, "method": "One cell of this glass, which learned potentials quenched from the melt and DFT then relaxed. One cell's values scatter about the glass's. Springs hindered gas molecules from forming while it was hot, and where there is Si they also hinder any O from bonding to C or H. The density is an input. So fast a quench leaves far more dangling bonds than a real film has, and the composition may really crystallise or unmix. VASP then calculated the cells in r²SCAN+rVV10 at one k-point, without spin. A cell counts as relaxed if no force is over 0.15 eV/Å. A learned potential proposes how the ions follow a strain or a field, and directions in which it slides are pinned. That can leave one cell's modulus a fifth too high. The moduli are Voigt's averages, an upper bound. Neighbours are counted within 0.4 Å of the sum of their covalent radii but not across four-membered rings, and their means are over the atoms other than hydrogen. The mean bond length averages each kind of bond's median, and leaves out bonds to hydrogen. The formation energy is from the elements' crystals and molecules, whose runs had their own cutoff and k-meshes, with no correction. The electrons' responses are plain r²SCAN's. The spectrum is of independent electrons on a finer mesh, with the empty bands raised by HSE06's shift. The index is at 633 nm, from ε∞ in a finite field, with that spectrum's dispersion. A defect's absorption can pull a cell's index below √ε∞.", "check_against_measurements": {"summary": "Against measurements on deposited films, at their measured densities, this method's mean error, and its root-mean-square error in a change, were: Young's modulus 15% high and 31% (9 cases, and 4 with no value); index 31% high and 76% (10 cases, and 7 with no value); dielectric constant κ 4% low and 23% (13 cases, and 1 with no value). Over amorphous materials of all sorts, they were 1% high and 2% for 50 bond lengths, and 1% high and 13% for 53 coordination numbers. The index did no better than predicting no change. No formation energy or thermal conductivity was compared.", "properties": {"Young's modulus": {"bar": "missed, with an error in a change of 31%, against a bar of 22% and 143% for predicting no change", "least_change_taken_as_resolved": "37%"}, "dielectric constant κ": {"bar": "missed, with an error in a change of 23%, against a bar of 15% and 40% for predicting no change", "least_change_taken_as_resolved": "27%"}, "mean bond length": {"bar": "missed, with an error in a change of 2.7% among films, against a bar of 2% and 22% for predicting no change", "least_change_taken_as_resolved": "4%"}, "mean coordination number": {"bar": "missed, with an error in a change of 13% (15% among films), against a bar of 10% and 69% for predicting no change", "least_change_taken_as_resolved": "17%"}}, "failed": {"refractive index": "an error in a change of 76%, against a bar of 3.5% and 18% for predicting no change"}}, "atoms_in_the_cell": {"C": 84, "H": 54}, "density_g_per_cm3": 1.629, "youngs_modulus_gpa": 56.966, "mean_coordination": 3.19, "mean_bond_length_angstrom": 1.424, "formation_energy_ev_per_atom": 0.143, "pressure_gpa": 3.384, "bulk_modulus_gpa": 49.129, "shear_modulus_gpa": 21.797, "hse06_gap_between_levels_at_gamma_ev": 0.693, "failures": ["It gave no response to a field. The electrons didn't reach self-consistency."], "structure_from_the_learned_potential": {"cubic_cell_side_angstrom": 10.272, "positions_angstrom": {"C": [[4.219, 1.812, 8.801], [5.134, 7.178, 5.442], [1.142, 1.941, 9.741], [8.153, 4.687, 7.147], [6.712, 7.013, 3.079], [2.394, 0.411, 1.563], [10.263, 1.173, 5.056], [3.523, 2.617, 2.207], [0.357, 0.489, 7.273], [1.828, 2.56, 0.546], [3.901, 8.223, 9.437], [8.152, 4.642, 0.574], [1.166, 7.964, 1.902], [10.239, 7.76, 7.592], [0.332, 8.686, 8.649], [1.064, 8.159, 3.252], [9.517, 5.851, 5.524], [4.987, 8.239, 4.394], [3.228, 9.757, 5.73], [9.275, 1.163, 7.422], [1.223, 3.133, 4.255], [9.036, 5.731, 6.912], [6.757, 1.285, 1.172], [1.413, 10.103, 0.596], [7.165, 8.531, 6.087], [7.885, 8.25, 4.794], [6.181, 2.734, 7.598], [6.038, 9.007, 8.652], [0.2, 8.179, 9.989], [9.415, 6.631, 7.905], [0.641, 3.05, 8.867], [6.381, 7.079, 0.699], [1.931, 3.23, 5.534], [8.156, 0.79, 3.964], [2.718, 4.689, 1.244], [6.021, 7.86, 6.453], [8.163, 0.953, 1.417], [1.059, 0.543, 9.663], [3.661, 6.472, 7.458], [3.271, 5.383, 5.15], [0.335, 2.113, 4.022], [0.702, 10.025, 8.493], [8.929, 0.709, 5.121], [2.554, 1.881, 1.507], [4.709, 1.958, 2.56], [4.309, 7.561, 8.184], [7.593, 3.959, 6.041], [3.758, 6.646, 5.931], [8.29, 5.777, 4.635], [5.168, 9.015, 9.883], [4.369, 9.578, 4.746], [2.215, 0.31, 5.42], [0.958, 8.82, 0.779], [9.869, 2.012, 2.818], [5.399, 8.794, 2.048], [5.685, 8.052, 3.209], [2.394, 4.553, 6.069], [5.801, 1.685, 2.013], [7.655, 6.916, 4.128], [6.668, 2.942, 6.31], [0.482, 7.869, 6.306], [1.934, 3.95, 0.384], [5.462, 8.106, 7.721], [7.64, 9.601, 6.934], [8.726, 1.27, 2.764], [4.355, 4.517, 4.507], [6.919, 6.43, 1.806], [7.681, 5.209, 1.688], [7.718, 4.417, 8.463], [5.041, 1.84, 7.754], [7.119, 9.723, 8.281], [6.719, 3.455, 8.667], [9.64, 7.121, 10.26], [9.029, 6.345, 9.247], [4.507, 4.777, 3.006], [1.324, 4.332, 9.365], [3.515, 4.038, 2.179], [8.268, 5.192, 9.519], [0.927, 0.662, 6.032], [8.514, 0.316, 6.47], [5.737, 8.317, 0.814], [0.192, 6.97, 5.283], [0.665, 7.035, 3.99], [7.647, 4.545, 4.763]], "H": [[3.281, 9.269, 6.698], [2.163, 0.085, 2.578], [7.12, 0.478, 3.957], [8.311, 10.145, 1.235], [5.292, 4.658, 5.031], [4.836, 1.193, 6.909], [6.412, 1.166, 0.15], [9.452, 6.855, 1.018], [6.912, 4.196, 4.058], [6.325, 3.314, 9.664], [1.034, 9.139, 3.712], [7.821, 4.632, 2.58], [2.82, 5.762, 1.132], [4.903, 10.032, 10.169], [3.025, 7.414, 5.687], [9.828, 3.142, 8.973], [4.132, 3.46, 4.632], [2.974, 4.286, 6.951], [3.374, 1.14, 8.809], [6.215, 2.413, 5.479], [5.494, 4.45, 2.672], [3.539, 7.541, 10.209], [4.436, 5.843, 2.793], [1.185, 8.649, 6.097], [2.616, 6.381, 7.748], [1.291, 2.78, 6.286], [1.55, 5.147, 6.422], [8.465, 3.606, 0.662], [0.474, 6.142, 3.399], [10.049, 4.915, 5.279], [2.133, 4.613, 8.689], [5.219, 10.156, 5.157], [3.058, 8.9, 9.236], [5.676, 6.354, 4.999], [6.515, 6.654, 9.987], [0.822, 2.888, 7.814], [4.11, 10.122, 3.84], [3.36, 10.206, 1.351], [0.657, 5.184, 9.417], [10.211, 2.542, 1.942], [8.934, 1.135, 8.445], [4.838, 9.706, 2.136], [1.105, 6.918, 1.629], [8.943, 8.399, 4.975], [8.789, 1.42, 0.646], [4.347, 2.458, 9.662], [9.293, 2.189, 7.062], [2.794, 2.552, 5.539], [7.627, 9.001, 4.058], [2.299, 0.761, 4.436], [1.354, 3.882, 3.485], [2.644, 5.763, 4.338], [4.157, 5.539, 7.772], [7.522, 0.197, 8.943]]}}, "structure_relaxed_by_dft": {"cubic_cell_side_angstrom": 10.272, "positions_angstrom": {"C": [[4.227, 1.855, 8.864], [5.161, 7.179, 5.442], [1.083, 1.968, 9.73], [8.201, 4.671, 7.159], [6.728, 7.065, 3.037], [1.976, 0.575, 1.806], [10.211, 1.201, 5.075], [3.409, 2.678, 2.238], [0.347, 0.496, 7.295], [1.706, 2.647, 0.563], [3.789, 8.138, 9.374], [8.273, 4.676, 0.603], [1.256, 7.962, 1.894], [0.054, 7.75, 7.569], [0.426, 8.673, 8.631], [1.142, 8.146, 3.245], [9.533, 5.849, 5.506], [4.999, 8.239, 4.398], [3.214, 9.73, 5.755], [9.259, 1.171, 7.47], [1.274, 3.111, 4.225], [9.091, 5.717, 6.909], [6.531, 0.966, 1.449], [1.36, 10.145, 0.634], [7.152, 8.534, 6.128], [7.863, 8.269, 4.823], [6.224, 2.734, 7.654], [5.942, 9.003, 8.666], [0.326, 8.145, 9.968], [9.501, 6.604, 7.894], [0.736, 3.047, 8.737], [6.369, 7.084, 0.654], [2.214, 3.077, 5.342], [8.055, 0.885, 4.05], [2.751, 4.739, 1.136], [6.016, 7.851, 6.474], [7.988, 1.188, 1.519], [1.015, 0.572, 9.69], [3.69, 6.378, 7.398], [3.361, 5.347, 5.053], [0.243, 2.194, 4.094], [0.716, 10.038, 8.503], [8.867, 0.741, 5.171], [2.36, 1.986, 1.595], [4.487, 1.908, 2.706], [4.28, 7.484, 8.147], [7.621, 3.954, 6.058], [3.792, 6.609, 5.876], [8.288, 5.795, 4.627], [5.014, 8.958, 9.865], [4.367, 9.568, 4.779], [2.16, 0.226, 5.413], [1.04, 8.815, 0.769], [9.671, 2.267, 2.959], [5.234, 8.719, 2.017], [5.664, 8.06, 3.185], [2.61, 4.389, 5.96], [5.563, 1.519, 2.179], [7.65, 6.951, 4.106], [6.681, 2.961, 6.344], [0.535, 7.863, 6.277], [1.938, 3.998, 0.291], [5.431, 8.071, 7.73], [7.605, 9.611, 6.987], [8.549, 1.49, 2.869], [4.492, 4.596, 4.363], [6.932, 6.463, 1.764], [7.733, 5.255, 1.681], [7.794, 4.398, 8.487], [5.054, 1.875, 7.814], [7.027, 9.738, 8.323], [6.81, 3.415, 8.723], [9.784, 7.077, 10.25], [9.156, 6.306, 9.238], [4.555, 4.834, 2.862], [1.52, 4.292, 9.169], [3.498, 4.094, 2.113], [8.376, 5.175, 9.522], [0.883, 0.619, 6.031], [8.466, 0.334, 6.523], [5.595, 8.253, 0.782], [0.224, 6.956, 5.253], [0.71, 7.016, 3.966], [7.656, 4.56, 4.766]], "H": [[3.297, 9.29, 6.745], [1.181, 0.596, 2.579], [7.028, 0.534, 4.06], [8.479, 0.258, 1.187], [5.433, 4.839, 4.837], [4.821, 1.242, 6.958], [6.22, 0.25, 0.71], [9.603, 6.806, 1.009], [6.905, 4.216, 4.069], [6.466, 3.237, 9.739], [1.125, 9.12, 3.722], [7.879, 4.707, 2.594], [2.94, 5.793, 0.956], [4.69, 9.96, 10.161], [3.038, 7.37, 5.657], [9.934, 3.258, 8.802], [4.41, 3.522, 4.52], [3.261, 4.115, 6.795], [3.363, 1.202, 8.867], [6.191, 2.445, 5.521], [5.52, 4.493, 2.471], [3.411, 7.454, 10.14], [4.467, 5.897, 2.631], [1.255, 8.625, 6.051], [2.651, 6.223, 7.687], [1.805, 2.457, 6.137], [1.723, 4.87, 6.389], [8.715, 3.694, 0.749], [0.515, 6.132, 3.355], [10.053, 4.908, 5.24], [2.439, 4.362, 8.582], [5.216, 10.127, 5.222], [2.947, 8.799, 9.122], [5.747, 6.384, 5.005], [6.558, 6.684, 9.937], [0.935, 2.773, 7.705], [4.135, 10.15, 3.884], [2.771, 10.244, 2.252], [0.973, 5.223, 9.028], [9.99, 2.882, 2.123], [8.938, 1.126, 8.506], [4.533, 9.538, 2.084], [1.236, 6.912, 1.615], [8.93, 8.401, 5.015], [8.326, 1.938, 0.789], [4.38, 2.48, 9.741], [9.267, 2.209, 7.132], [3.116, 2.509, 5.042], [7.616, 9.037, 4.097], [2.224, 0.627, 4.404], [1.32, 3.922, 3.503], [2.673, 5.7, 4.275], [4.25, 5.471, 7.683], [7.394, 0.243, 8.981]]}}, "run_times": ["melt and quenches on learned NEPs in LAMMPS, and an anneal on PET-MAD-S 1.6, 6 runs (138 to 139 atoms): 6,559 to 9,698 s each on 4 vCPUs (AMD EPYC, Intel Xeon).", "r²SCAN+rVV10 relaxation in VASP, 5 runs (138 to 139 atoms): 298 to 2,368 s each on 16 vCPUs (AMD EPYC, Intel Xeon).", "r²SCAN response to a field in VASP, with no result, 2 runs: 115 to 4,505 s each on 16 vCPUs (AMD EPYC, Intel Xeon).", "r²SCAN+rVV10 elastic constants in VASP, 5 runs (138 to 139 atoms): 799 to 1,213 s each on 16 vCPUs (AMD EPYC, Intel Xeon).", "HSE06 levels in VASP, 4 runs (138 to 139 atoms): 64 to 810 s each on 16 vCPUs (AMD EPYC, Intel Xeon).", "r²SCAN optical spectrum in VASP, 4 runs (138 to 139 atoms): 229 to 710 s each on 16 vCPUs (AMD EPYC, Intel Xeon).", "r²SCAN response to a field in VASP, 2 runs (139 atoms): 1,543 to 2,872 s each on 16 vCPUs (AMD EPYC, Intel Xeon).", "r²SCAN+rVV10 force constants in VASP, 2 runs (139 atoms): 677 to 695 s each on 16 vCPUs (AMD EPYC)."]}